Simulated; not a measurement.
{"formula": "MgIr2Ga", "space_group": "P4/mmm", "property": "Bader charges", "method": {"name": "r²SCAN, with Bader's analysis of the density", "program": "our DFT code", "known_error": "In our tests on over 100 crystals, our DFT code's and VASP's mean charges of an element differed by 0.01 e in the median, and by about 0.3 e at most, in perchlorates, where our DFT code's match a calculation with all the electrons."}, "notes": ["A Bader charge is not an oxidation state: in a salt it's usually smaller, and in an alloy it also counts how the atoms share the space.", "Our own script averages the atoms' charges, and gives any maximum of the density on a bond between two like atoms of a non-metal or metalloid to those atoms.", "Electrons between the atoms, as in an electride, count as an atom's unless the density has a maximum there.", "The values leave out spin–orbit coupling."], "values": {"mean_charges_e": {"Mg": 1.62, "Ir": -1.24, "Ga": 0.86}, "mean_basin_volumes_Å3": {"Mg": 4.8, "Ir": 21.1, "Ga": 9.8}}, "structure": {"cell": {"a": 3.046, "c": 6.124}, "sites": [["Mg", "1a", 0, 0, 0], ["Ir", "2h", 0.5, 0.5, 0.2636], ["Ga", "1b", 0, 0, 0.5]], "relaxed_in": "r²SCAN", "starting_structure": "a calculated one from the Open Quantum Materials Database"}, "ground_state": {"method": "r²SCAN", "program": "our DFT code", "energy_above_hull_meV_per_atom": 8, "magnetic_order": "none"}, "notes_on_the_results": {"notes": ["The remaining notes are on the crystal's structure and ground state.", "The crystal lies 8 meV per atom above another structure of this formula, one from the Materials Project in space group Fm-3m."]}, "run_times": {"this_property": ["Our DFT code, r²SCAN single point with Bader charges (4 atoms, 3,584 k-points): 15 s on 4 vCPUs (AMD EPYC)."]}}